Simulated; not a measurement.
{"formula": "Al2SbP", "space_group": "P-4m2", "property": "Seebeck coefficient against doping and temperature", "of": {"carriers": "holes"}, "method": {"name": "Boltzmann equation at a constant relaxation time, on HSE06's bands with spin–orbit coupling, as our own script fitted them to its levels and r²SCAN's", "program": "The DFT code and BoltzTraP2 26.3.1", "known_error": "In our tests on 16 doped crystals with gaps under 1 eV in r²SCAN, it missed 66 measured coefficients by 20 μV/K in the median, and nine in ten by under 70."}, "notes": ["BoltzTraP2 interpolated the bands from 299 k-points that symmetry leaves distinct, and misses further points near the edges by about 1 meV.", "Each mass is that of one parabolic band with as many holes and the same conductivity or Seebeck coefficient.", "The values without an axis are for grains of all orientations side by side.", "While one sign of carrier conducts, the coefficient depends on how the relaxation time changes with energy, and not on its length. The second set of values has scattering in proportion to the density of states, which in doped crystals missed measurements by more, nearly always falling short, and sometimes had the wrong sign.", "Doping only moves the Fermi level in the static crystal's bands, which is crude at 10²¹ per cm³. Phonon drag and polarons are left out, and whether the crystal can be so doped or so heated isn't calculated.", "The remaining notes are on the crystal's structure and ground state.", "Without spin–orbit coupling, a narrow gap in r²SCAN+rVV10 of a compound of Sb, Te, Hg or Tl can be too wide as well as too narrow.", "With spin–orbit coupling a gap in r²SCAN+rVV10 is usually too narrow, so it needn't be nearer the real one than the gap without."], "values": {"net_doping_per_cm3": [1e+18, 1e+19, 1e+20, 1e+21], "seebeck_coefficient_microvolt_per_K": {"300 K": [351, 179, 96, 52], "600 K": [511, 324, 183, 99], "900 K": [617, 429, 258, 135]}, "seebeck_coefficient_with_scattering_by_density_of_states_microvolt_per_K": {"300 K": [269, 96, 22, 0], "600 K": [383, 194, 64, 20], "900 K": [460, 275, 114, 43]}, "seebeck_coefficient_by_axis_microvolt_per_K": {"a": {"300 K": [348, 176, 96, 56], "600 K": [510, 323, 186, 106], "900 K": [623, 435, 265, 142]}, "c": {"300 K": [364, 191, 95, 35], "600 K": [514, 324, 172, 70], "900 K": [594, 410, 234, 101]}}, "conductivity_over_relaxation_time_1e18_per_ohm_m_s": {"300 K": [0.082, 0.75, 5.7, 51], "600 K": [0.065, 0.63, 5.6, 51], "900 K": [0.058, 0.57, 5.4, 49]}, "conductivity_over_relaxation_time_by_axis_1e18_per_ohm_m_s": {"a": {"300 K": [0.098, 0.88, 6.5, 62], "600 K": [0.076, 0.73, 6.5, 62], "900 K": [0.068, 0.67, 6.4, 61]}, "c": {"300 K": [0.051, 0.48, 4.1, 30], "600 K": [0.043, 0.43, 3.9, 27], "900 K": [0.038, 0.37, 3.5, 25]}}, "undoped_seebeck_coefficient_microvolt_per_K": {"600 K": -192, "900 K": -129}, "undoped_seebeck_coefficient_with_scattering_by_density_of_states_microvolt_per_K": {"600 K": -162, "900 K": -251}, "undoped_seebeck_coefficient_by_axis_microvolt_per_K": {"a": {"600 K": -69, "900 K": -37}, "c": {"600 K": -455, "900 K": -331}}, "undoped_conductivity_over_relaxation_time_1e18_per_ohm_m_s": {"600 K": 0.00012, "900 K": 0.0077}, "undoped_conductivity_over_relaxation_time_by_axis_1e18_per_ohm_m_s": {"a": {"600 K": 0.00013, "900 K": 0.0079}, "c": {"600 K": 0.00012, "900 K": 0.0072}}, "undoped_carriers_of_each_sign_per_cm3": {"600 K": 770000000000000.0, "900 K": 5.3e+16}, "fermi_level_below_the_valence_band_top_eV": {"300 K": [-0.04, 0.04, 0.16, 0.4], "600 K": [-0.15, -0.03, 0.13, 0.38], "900 K": [-0.3, -0.12, 0.08, 0.36]}, "conductivity_mass_in_electron_masses": {"300 K": [0.34, 0.38, 0.49, 0.55], "600 K": [0.43, 0.45, 0.5, 0.56], "900 K": [0.49, 0.49, 0.52, 0.57]}, "seebeck_mass_in_electron_masses": {"300 K": [0.33, 0.37, 0.74, 1.8], "600 K": [0.57, 0.61, 0.89, 1.8], "900 K": [0.92, 0.94, 1.1, 1.8]}, "highest_power_factor_over_relaxation_time_1e10_W_per_m_K2_s": {"300 K": 14, "600 K": 50, "900 K": 90}, "doping_at_that_power_factor_per_cm3": {"300 K": 1e+21, "600 K": 1e+21, "900 K": 1e+21}, "seebeck_coefficient_at_that_power_factor_microvolt_per_K": {"300 K": 52, "600 K": 99, "900 K": 135}, "with_a_coefficient_of_at_least_100_microvolt_per_K": {"highest_power_factor_over_relaxation_time_1e10_W_per_m_K2_s": {"300 K": 4.8, "600 K": 49}, "doping_at_that_power_factor_per_cm3": {"300 K": 8e+19, "600 K": 1e+21}, "seebeck_coefficient_at_that_power_factor_microvolt_per_K": {"300 K": 100, "600 K": 100}}, "gap_of_these_bands_eV": 1.05}, "structure": {"cell": {"a": 4.101, "c": 5.823}, "sites": [["Al", "2g", 0, 0.5, 0.2778], ["Sb", "1a", 0, 0, 0], ["P", "1c", 0.5, 0.5, 0.5]], "relaxed_in": "r²SCAN+rVV10", "starting_structure": "a calculated one from the Alexandria database"}, "ground_state": {"method": "r²SCAN+rVV10", "program": "dft", "energy_above_hull_meV_per_atom": 75, "magnetic_order": "none"}, "notes_on_the_results": {"notes": ["The bands are r²SCAN's, corrected by a fit to HSE06's own levels at 63 k-points. Near the edges the fit misses a point that is left out of it by about 1 meV, on average.", "The bands have a gap of 1.05 eV, against a gap of 0.78 eV in r²SCAN with spin–orbit coupling.", "Within 0.3 eV of their top, the valence bands have maxima at Γ (one valley) and at Γ (one valley, 0.24 eV lower).", "The undoped values hang on the gap, and the coefficient above all on the assumption that electrons and holes have the same relaxation time. At 600 and 900 K they hold only for a perfect crystal, since a real one's defects can outnumber so few carriers. At 300 K the gap is too wide for the sums to give them.", "The highest power factor is sought among the dopings of 10¹⁷ to 10²¹ per cm³ that give the coefficient the carriers' own sign, and leave the Fermi level within 0.5 eV of the gap. At 300, 600 and 900 K it is still rising at one of those limits. At 300 and 600 K its coefficient is under 100 μV/K in size, so the carriers' own conduction of heat would leave a poor thermoelectric."]}, "run_times": {"this_property": ["r²SCAN single point, 2 runs (4 atoms): 5 s (96 k-points) and 7 s (392 k-points) on 4 vCPUs (AMD EPYC).", "r²SCAN single point with band energies, 2 runs (4 atoms, 216 k-points): 7 s (bands at 12 k-points) and 11 s (bands at 138 k-points) on 4 vCPUs (AMD EPYC).", "r²SCAN+SOC single point with band energies, 3 runs (4 atoms, 245 k-points): from 7 s (bands at 9 k-points) to 14 s (bands at 50 k-points) on 4 vCPUs (AMD EPYC), summing to 31 s.", "r²SCAN+SOC single point with band energies, 2 runs (4 atoms, 245 k-points): 8 s (bands at 135 k-points) and 8 s (bands at 145 k-points) on 16 vCPUs.", "Gaussian-process model of a hybrid's correction to the bands, 3 runs: 1 to 2 s each on 4 vCPUs (Intel Xeon), summing to 4 s.", "HSE06+SOC single point with band energies, 2 runs (4 atoms, 64 k-points, light settings): 29 s (bands at 20 k-points) and 33 s (bands at 28 k-points) on 16 vCPUs (AMD EPYC).", "BoltzTraP2, band interpolation and Boltzmann transport (4 atoms, 14 bands, 299 irreducible k-points): 19 s on 4 vCPUs (Intel Xeon).", "BoltzTraP2, band interpolation and search for valleys (4 atoms, 14 bands, 299 irreducible k-points): 17 s on 4 vCPUs (Intel Xeon).", "Together these used 28 vCPU-minutes."]}}